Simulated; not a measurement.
{"formula": "Sc3Pt2Sn3", "space_group": "P-62m", "property": "plasma frequency and Fermi velocity", "method": {"name": "r²SCAN", "program": "The DFT code and BoltzTraP2 26.3.1", "known_error": "In our tests on 28 metals, its plasma frequencies missed the measured ones by 13% in the median and were mostly too high, most of all in the magnets Fe and FeSn, at 1.7 and 2.6 times the measured."}, "notes": ["BoltzTraP2 interpolated the bands from 120 irreducible k-points. The sums over the Fermi surface are at 300 K, without spin–orbit coupling. The plasma frequency is Drude's, unscreened. All electrons are taken to have one mean free path λ, which isn't calculated. Correlations that make electrons heavier are left out."], "values": {"plasma_frequency_eV": 4.34, "rms_fermi_velocity_1e5_m_per_s": 5.71, "resistivity_times_mean_free_path_1e-16_ohm_m2": 15.8, "lowest_plasma_frequency_eV": 3.48, "highest_plasma_frequency_eV": 5.69, "resistivity_times_mean_free_path_along_best_axis_1e-16_ohm_m2": 9.95, "resistivity_times_mean_free_path_along_worst_axis_1e-16_ohm_m2": 22.4}, "structure": {"cell": {"a": 7.47, "c": 3.374}, "sites": [["Sc", "3f", 0.4018, 0, 0], ["Pt", "2d", "1/3", "2/3", 0.5], ["Sn", "3g", 0.751, 0, 0.5]], "relaxed_in": "r²SCAN", "starting_structure": "a calculated one from the Alexandria database"}, "ground_state": {"method": "r²SCAN", "program": "dft", "energy_above_hull_meV_per_atom": 49, "magnetic_order": "none"}, "notes_on_the_results": {"notes": ["The plasma frequency is 3.48 eV in the ab plane and 5.69 along c, with a root mean square of 4.34. On their own k-mesh, these sums have 0.45 states per eV and atom at the Fermi level.", "The resistivity times λ is 22.4 × 10⁻¹⁶ Ω m² in the ab plane and 9.95 along c, with a harmonic mean of 15.8."]}, "run_times": {"this_property": ["r²SCAN single point with band energies, 2 runs (8 atoms, 324 k-points): 16 s (bands at 64 k-points) and 22 s (bands at 120 k-points) on 4 vCPUs (AMD EPYC).", "r²SCAN single point with band energies (8 atoms, 324 k-points, bands at 320 k-points): 20 s on 16 vCPUs (AMD EPYC).", "BoltzTraP2, band interpolation and Boltzmann transport, 2 runs (8 atoms, 7 bands): 7 s (64 irreducible k-points) and 7 s (120 irreducible k-points) on 4 vCPUs (AMD EPYC).", "Together these used 8.8 vCPU-minutes."]}}